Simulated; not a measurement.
{"formula": "BaRh4B", "space_group": "P6/mmm", "property": "orbital make-up of the electronic states", "method": {"name": "r²SCAN, with Löwdin's projections of the states", "program": "our DFT code", "known_error": "In our tests on 61 crystals, our DFT code and VASP agreed within 0.05 eV on a centre and 1 point on a share nine times in ten, but another choice of orbitals often changes a share by 10 to 60% of itself, and typically moves a centre by 0.1 eV, or by 0.3 for an early metal's d and 0.7 for a metal's p."}, "notes": ["Our DFT code projects the states on free atoms' orbitals, made orthogonal by Löwdin's method, and our own script averages over energy, so counts and shares are approximate.", "A shell's centre is the mean energy of the middle 80% of its filled states, over all its element's atoms, and its marks are the means around their 10% and 90% points. Its count includes its share of the bonds, so a formally empty shell has one too.", "Energies are from the Fermi level, and states are counted down to −12 eV, or −17 for Ba 5p and B 2p. A shell may have gaps between its marks, so its centre is a mean and needn't be a level. Weight in a distant band can pull a mark far out, and the centre too.", "Densities of states are of both spins, and are converged to about 5%, except beside narrow peaks and in dips. Those at the Fermi level are averaged over about 0.1 eV, so beside a steep edge they take in its tail.", "The rest of the states lies in shells that aren't named, such as most elements' outer s, or in no orbital, as between the atoms. Most metals' empty p shells aren't projected on, so their neighbours' counts and shares take in part of that weight.", "The empty d shell of Ba is projected on for the shares, and not for the counts.", "The d shell of Ba is wide enough to take in part of the neighbours' states, so its weight at the Fermi level can be too high.", "These states are calculated without spin–orbit coupling, which would split Ba 5p."], "caution": "The crystal's structure or ground state is in some doubt; see the notes after the results.", "structure": {"cell": {"a": 5.63, "c": 7.128}, "sites": [["Ba", "1a", 0, 0, 0], ["Ba", "1b", 0, 0, 0.5], ["Rh", "2c", "1/3", "2/3", 0], ["Rh", "6i", 0.5, 0, 0.3006], ["B", "2d", "1/3", "2/3", 0.5]], "relaxed_in": "r²SCAN", "starting_structure": "a calculated one from the Alexandria database"}, "values": {"filled_shells": {"Ba 5p": {"electrons_per_atom": 5.9, "centre_eV": -12.75, "lower_mark_eV": -13.3, "upper_mark_eV": -10.4}, "Rh 4d": {"electrons_per_atom": 8.3, "centre_eV": -2.39, "lower_mark_eV": -4.6, "upper_mark_eV": -0.6}, "B 2p": {"electrons_per_atom": 2.3, "centre_eV": -4.25, "lower_mark_eV": -6.0, "upper_mark_eV": -1.5}}, "states_at_the_fermi_level_per_eV_per_atom": 0.85, "mean_states_per_eV_per_atom_in_ranges_from_the_fermi_level": {"−1.5 to 0 eV": 1.35, "−0.3 to 0 eV": 0.96, "0 to 0.3 eV": 0.91, "0 to 1.5 eV": 0.53}, "shares_at_the_fermi_level_percent": {"Rh 4d": 83, "Ba 5d": 4, "B 2p": 4, "the rest": 9}, "states_at_the_fermi_level_per_eV_per_atom_of_its_element": {"Ba 5d": 0.22, "Rh 4d": 1.07, "B 2p": 0.19}}, "ground_state": {"method": "r²SCAN", "program": "our DFT code", "energy_above_hull_meV_per_atom": 53, "magnetic_order": "ferromagnetic"}, "notes_on_the_results": {"notes": ["Within 1.5 eV of the Fermi level the density of states, per eV and atom and averaged over about 0.1 eV, is highest (1.85) at −1.10 eV. Within 1.5 eV of the Fermi level it is lowest (0.20) at +1.15 eV.", "The remaining notes are on the crystal's structure and ground state.", "DFT often gives a metal weak moments that the real one lacks, so this one's may not be real.", "The ground state leaves out spin–orbit coupling, which is strong on Rh, and can change or remove the moments, and with them the order and any gap."]}, "run_times": {"this_property": ["Our DFT code, r²SCAN single point with density of states, 6 runs (12 atoms, 1,764-point k-mesh for the density of states, spin-polarised): from 35 s (245 k-points) to 2.6 min (968 k-points) on 16 vCPUs, summing to 6.7 min.", "Of these, the runs added for the analysis of the shells (methods run: r²SCAN) used 61 vCPU-minutes.", "Of these, the runs added for the analysis of the Fermi level (methods run: r²SCAN) used 46 vCPU-minutes.", "A calculation may also rest on runs that weren't added for it."]}}